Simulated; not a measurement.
{"formula": "Y2ZnGa3", "space_group": "P3m1", "property": "relaxed structure and formation energy", "method": {"name": "r²SCAN", "program": "our DFT code", "known_error": "On alloys and other crystals with few anions or none in our tests, it missed measured formation enthalpies by 0.05 eV per atom and volumes by 1.5% on average. Its competing phases and elements may have used any of our builds. Put on one zero, their energies agreed within 0.13 meV per atom in nine of ten, but about one magnetic run in fifty ended in another state."}, "notes": ["A learned potential took the relaxation's first steps, and DFT finished it. No distortion of lower symmetry was looked for, except any that an order of spins or orbitals brings, so the crystal may be unstable against one.", "The hull is built from a list of measured and predicted phases of these elements, in the same method. Most of those were relaxed by a learned potential and then loosely by DFT, which in a few left the potential's cell as it was.", "In our tests the cohesive energies of 22 transition metals missed by 0.4 eV per atom on average, and a compound carries its elements' errors in proportion.", "The states at the Fermi level are averaged over about 0.1 eV.", "A label such as Y1 counts that element's sites, in the structure's order.", "The formation energy is relative to hcp Y (ferromagnetic in r²SCAN, unlike the real metal; the moments lower that metal by about 40 meV per Y atom), hcp Zn and α-Ga."], "structure": {"cell": {"a": 4.327, "c": 7.456}, "sites": [["Y", "1a", 0, 0, 0], ["Y", "1a", 0, 0, 0.4886], ["Zn", "1b", "1/3", "2/3", 0.2349], ["Ga", "1b", "1/3", "2/3", 0.7656], ["Ga", "1c", "2/3", "1/3", 0.2497], ["Ga", "1c", "2/3", "1/3", 0.7262]], "relaxed_in": "r²SCAN", "before_relaxation": {"source": "a calculated one, made by putting other elements into a structure from the Materials Project or the Crystallography Open Database and relaxing it with the learned potential PET-OMat", "space_group": "P3m1", "cell": {"a": 4.397, "c": 7.319}, "sites": [["Y", "1a", 0, 0, 0], ["Y", "1a", 0, 0, 0.4909], ["Zn", "1b", "1/3", "2/3", 0.2232], ["Ga", "1b", "1/3", "2/3", 0.7806], ["Ga", "1c", "2/3", "1/3", 0.2635], ["Ga", "1c", "2/3", "1/3", 0.7142]]}}, "values": {"formation_energy_eV_per_atom": -0.69, "energy_above_hull_meV_per_atom": 35, "cohesive_energy_eV_per_atom": 3.73, "band_gap_eV": 0.0, "states_at_fermi_level_per_eV_per_atom": 0.47, "unenhanced_sommerfeld_coefficient_mJ_per_K2_per_mol_of_atoms": 1.11, "density_g_per_cm3": 6.21, "volume_Å3_per_atom": 20.15, "magnetic_order": "none", "dimensions_of_bonding": 3, "is_polar": true, "nearest_neighbours_Å": {"Zn–Ga": 2.5, "Ga–Ga": 2.52, "Y–Ga": 3.05}, "neighbours": {"Y1": "9 Ga (3 at 3.05, 3 at 3.12 and 3 at 3.23 Å), 3 Zn at 3.05 Å and 1 Y at 3.64 Å", "Y2": "9 Ga (3 at 3.06, 3 at 3.07 and 3 at 3.24 Å), 3 Zn at 3.13 Å and 1 Y at 3.64 Å", "Zn": "3 Ga at 2.50 Å and 6 Y (3 at 3.05 and 3 at 3.13 Å)", "Ga1": "3 Ga at 2.52 Å and 6 Y (3 at 3.05 and 3 at 3.24 Å)", "Ga2": "3 Zn at 2.50 Å and 6 Y (3 at 3.07 and 3 at 3.12 Å)", "Ga3": "3 Ga at 2.52 Å and 6 Y (3 at 3.06 and 3 at 3.23 Å)"}, "lowest_mixture_of_other_formulas": [{"formula": "YGa2", "space_group": "P6/mmm", "share_of_atoms": 0.5, "formation_energy_eV_per_atom": -0.773, "structure_is_from": "the Materials Project"}, {"formula": "YZnGa", "space_group": "P6_3mc", "share_of_atoms": 0.5, "formation_energy_eV_per_atom": -0.677, "structure_is_by_analogy": true}], "energy_above_that_mixture_meV_per_atom": 35}, "repeats": [{"of": "relaxation and ground state", "report": ["VASP relaxed Y₂ZnGa₃ again in r²SCAN, from our DFT code's structure but with its own starting spins, with VASP's own PAW files and energies of the elements. Our DFT code's values are in brackets.", "It has space group P3m1, with a = 4.324 Å (4.327 Å), c = 7.469 Å (7.456 Å), and no atom shifted by more than 0.010 Å within the cell.", "Formation energy: −0.694 eV per atom (−0.690).", "Volume: 20.15 Å³ per atom (20.15).", "Gap: 0.00 eV (0.00)."], "run_times": {"this_calculation": ["The learned potential PET-OMat, finite-difference Hessian to precondition DFT's relaxation, 2 runs (6 atoms): 7 to 10 s each on 4 vCPUs (AMD EPYC)."]}}], "notes_on_the_results": {"notes": ["Another structure of this formula, one from Alexandria in space group Imm2, lies 7 meV per atom below the crystal. That structure has a formation energy of −0.697 eV per atom and 20.2 Å³ per atom, and is listed with 6 atoms in its primitive cell. On its own mesh of k-points, that structure's gap is zero in r²SCAN.", "No lower state came from starting with parallel or opposed spins. The first, coarse run had moments, which died in the relaxation."]}, "run_times": {"relaxation_and_ground_state": ["The learned potential PET-MAD, first guess at the structure, which DFT may not use (6 atoms): 15 s on 4 vCPUs (AMD EPYC).", "Our DFT code, r²SCAN single point, 10 runs: from 7 s (6 atoms, 320 k-points, light settings) to 22 s (12 atoms, 192 k-points, spin-polarised, light settings) on 4 vCPUs (AMD EPYC), summing to 2.3 min.", "Our DFT code, r²SCAN single point, 2 runs (12 atoms, 160 k-points, spin-polarised, light settings): 11 s each on 16 vCPUs (AMD EPYC).", "Our DFT code, r²SCAN relaxation, 2 runs (6 atoms, 375 k-points, spin-polarised, 6 steps): 13 to 14 s each on 16 vCPUs (AMD EPYC).", "Our DFT code, r²SCAN single point with band energies (6 atoms, 450 k-points, bands at 237 k-points): 23 s on 4 vCPUs (AMD EPYC).", "Together these used 25 vCPU-minutes."]}}